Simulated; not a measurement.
{"formula": "K2TiTeS2", "space_group": "Cmcm", "property": "effective masses", "method": {"name": "r²SCAN+rVV10 without spin–orbit coupling or phonons, as the bare bands' conductivity masses, averaged over each edge's carriers at 300 K", "program": "The DFT code and BoltzTraP2 26.3.1", "known_error": "In our tests against HSE06 with spin–orbit coupling, r²SCAN's mean masses were 8% off for the electrons of 12 semiconductors and 13% off for the holes of nine, which were mostly too light."}, "notes": ["A carrier's mass is the harmonic mean over directions.", "The distance to the next band is the least at one k-point, among the states within 0.1 eV of the edge.", "Spin–orbit coupling on its heavy atoms can change the masses markedly.", "Coordinates of k are in the reciprocal axes of the conventional cell.", "The remaining notes are on the crystal's structure and ground state.", "Without spin–orbit coupling, a narrow gap in r²SCAN+rVV10 of a compound of Sb, Te, Hg or Tl can be too wide as well as too narrow."], "structure": {"cell": {"a": 11.417, "b": 9.131, "c": 6.497}, "sites": [["K", "8g", 0.1687, 0.1876, 0.25], ["Ti", "4c", 0, 0.5703, 0.25], ["Te", "4c", 0, 0.8532, 0.25], ["S", "8e", 0.3577, 0, 0]], "relaxed_in": "r²SCAN+rVV10", "starting_structure": "a calculated one, made by putting other elements into a structure from the Materials Project or the Crystallography Open Database and relaxing it with the learned potential PET-OMat"}, "values": {"electron_mass_mₑ": 0.93, "electron_masses_by_direction_mₑ": {"along c": 0.33, "along a": 7.5, "along b": 12}, "electron_density_of_states_mass_mₑ": 2.7, "effective_density_of_conduction_states_at_300_K_per_cm3": 1.1e+20, "conduction_bottom_at": "zone-boundary point k = (1, 0, 0)", "distance_to_the_next_conduction_band_eV": 0.49, "hole_mass_mₑ": 0.74, "hole_masses_by_direction_mₑ": {"along b": 0.36, "along c": 0.88, "along a": 5.6}, "hole_density_of_states_mass_mₑ": 1.1, "effective_density_of_valence_states_at_300_K_per_cm3": 3.1e+19, "valence_top_at": "zone-boundary point k = (1, 0, 0)", "distance_to_the_next_valence_band_eV": 0.3}, "ground_state": {"method": "r²SCAN+rVV10", "program": "dft", "energy_above_hull_meV_per_atom": 0, "magnetic_order": "none"}, "run_times": {"this_property": ["r²SCAN+rVV10 single point with band energies, 6 runs (12 atoms, 72 k-points): from 6 s (bands at 39 k-points) to 18 s (bands at 320 k-points) on 16 vCPUs (AMD EPYC), summing to 81 s.", "BoltzTraP2, band interpolation and Boltzmann transport (12 atoms, 3 bands, 659 irreducible k-points): 14 s on 4 vCPUs (AMD EPYC).", "Together these used 23 vCPU-minutes."]}}